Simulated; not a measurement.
{"formula": "HfZrPt6", "space_group": "P6_3/mmc", "property": "plasma frequency and Fermi velocity", "method": {"name": "r²SCAN", "program": "The DFT code and BoltzTraP2 26.3.1", "known_error": "In our tests on 28 metals, its plasma frequencies missed the measured ones by 13% in the median and were mostly too high, most of all in the magnets Fe and FeSn, at 1.7 and 2.6 times the measured."}, "notes": ["BoltzTraP2 interpolated the bands from 76 irreducible k-points. The sums over the Fermi surface are at 300 K, without spin–orbit coupling. The plasma frequency is Drude's, unscreened. All electrons are taken to have one mean free path λ, which isn't calculated. Correlations that make electrons heavier are left out."], "values": {"plasma_frequency_eV": 2.1, "rms_fermi_velocity_1e5_m_per_s": 5.3, "resistivity_times_mean_free_path_1e-16_ohm_m2": 64.5, "lowest_plasma_frequency_eV": 1.9, "highest_plasma_frequency_eV": 2.44, "resistivity_times_mean_free_path_along_best_axis_1e-16_ohm_m2": 43.6, "resistivity_times_mean_free_path_along_worst_axis_1e-16_ohm_m2": 84.9}, "structure": {"cell": {"a": 5.677, "c": 9.276}, "sites": [["Hf", "2a", 0, 0, 0], ["Zr", "2c", "1/3", "2/3", 0.25], ["Pt", "6g", 0.5, 0, 0], ["Pt", "6h", 0.8303, 0.6606, 0.25]], "relaxed_in": "r²SCAN", "starting_structure": "a calculated one, made by putting other elements into a structure from the Materials Project or the Crystallography Open Database and relaxing it with the learned potential PET-OMat"}, "ground_state": {"method": "r²SCAN", "program": "dft", "energy_above_hull_meV_per_atom": 3, "magnetic_order": "none"}, "notes_on_the_results": {"notes": ["The plasma frequency is 1.90 eV in the ab plane and 2.44 along c, with a root mean square of 2.10. On their own k-mesh, these sums have 0.097 states per eV and atom at the Fermi level.", "The resistivity times λ is 84.9 × 10⁻¹⁶ Ω m² in the ab plane and 43.6 along c, with a harmonic mean of 64.5."]}, "run_times": {"this_property": ["r²SCAN single point with band energies, 3 runs (16 atoms, 245 k-points): from 10 s (bands at 30 k-points) to 80 s (bands at 320 k-points) on 16 vCPUs (Intel Xeon), summing to 1.8 min.", "BoltzTraP2, band interpolation and Boltzmann transport, 2 runs (16 atoms, 11 bands): 3 s (30 irreducible k-points) and 3 s (76 irreducible k-points) on 4 vCPUs (AMD EPYC).", "Together these used 29 vCPU-minutes."]}}